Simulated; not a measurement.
{"formula": "Rb2ThF7", "space_group": "C2/c", "property": "relaxed structure and formation energy", "method": {"name": "r²SCAN", "program": "our DFT code", "known_error": "On oxides and halides in our tests, it missed measured formation enthalpies by 0.07 eV per atom and volumes by 1% on average. Its competing phases and elements may have used any of our builds. Put on one zero, their energies agreed within 0.13 meV per atom in nine of ten, but about one magnetic run in fifty ended in another state."}, "notes": ["A learned potential took the relaxation's first steps, and DFT finished it. No distortion of lower symmetry was looked for, except any that an order of spins or orbitals brings, so the crystal may be unstable against one.", "The values with spin–orbit coupling rest on a further run, with no atom moved and the spins started along c. All the others leave it out. In our tests on ThN and ThTe, the coupling raised the formation energy by 0.01 eV per atom in our DFT code, but by 0.06 and 0.03 in VASP.", "The hull is built from a list of measured and predicted phases of these elements, in the same method. Most of those were relaxed by a learned potential and then loosely by DFT, which in a few left the potential's cell as it was.", "In our tests the cohesive energies of Th to Cm missed by up to 1 eV per atom.", "A label such as F1 counts that element's sites, in the structure's order.", "The formation energy is relative to bcc Rb, fcc Th and F₂ molecules.", "Our list of phases has no other structure of this formula, so none was compared.", "Thorium has no stable isotope, so this crystal is radioactive.", "Where the moments lie on non-metals, the gap in r²SCAN can be far narrower than a hybrid functional's.", "With spin–orbit coupling a gap in r²SCAN is usually too narrow, so it needn't be nearer the real one than the gap without.", "r²SCAN can choose the wrong magnetic order, or give one to a crystal that really has none."], "caution": "Some of these results are doubtful; see the notes after them.", "values": {"formation_energy_eV_per_atom": -3.469, "energy_above_hull_meV_per_atom": 26, "cohesive_energy_eV_per_atom": 4.83, "band_gap_eV": 1.4, "gap_is_direct": true, "least_direct_gap_eV": 1.4, "density_g_per_cm3": 5.3, "volume_Å3_per_atom": 16.8, "magnetic_order": "ferromagnetic", "kind_of_order_is_decided_in_this_method": false, "net_moment_μB_per_formula_unit": 1.0, "formation_energy_with_spin_orbit_eV_per_atom": -3.47, "band_gap_with_spin_orbit_eV": 1.28, "dimensions_of_bonding": 3, "is_polar": false, "nearest_neighbours_Å": {"F–F": 1.99, "Th–F": 2.24, "Rb–F": 2.78}, "neighbours": {"Rb": "10 F at 2.78 to 3.22 Å [2 more F at 3.79 to 3.83 Å]", "Th": "9 F at 2.24 to 2.60 Å", "F1": "1 Th at 2.26 Å and 4 Rb (2 at 2.86 and 2 at 3.22 Å)", "F2": "2 Th at 2.41 and 2.43 Å (117° apart) and 2 Rb at 2.78 and 3.06 Å", "F3": "1 Th at 2.24 Å and 3 Rb (1 at 2.87, 1 at 2.91 and 1 at 3.04 Å)", "F4": "1 F at 1.99 Å, 1 Th at 2.60 Å and 3 Rb (1 at 2.78, 1 at 2.80 and 1 at 2.97 Å)"}, "shortest_distances_of_other_pairs_Å": {"Rb–Rb": 3.81}, "lowest_mixture_of_other_formulas": [{"formula": "Rb7Th6F31", "space_group": "R3", "share_of_atoms": 0.44, "formation_energy_eV_per_atom": -4.062, "structure_is_by_analogy": true}, {"formula": "Rb2ThF6", "space_group": "P-62m", "share_of_atoms": 0.36, "formation_energy_eV_per_atom": -3.876, "structure_is_from": "the Materials Project"}, {"formula": "RbF3", "space_group": "R-3m", "share_of_atoms": 0.2, "formation_energy_eV_per_atom": -1.562, "structure_is_from": "our own calculations"}], "energy_above_that_mixture_meV_per_atom": 26}, "structure": {"cell": {"a": 14.48, "b": 7.061, "c": 8.233, "beta": 127.05}, "sites": [["Rb", "8f", 0.1608, 0.0268, 0.2155], ["Th", "4e", 0, 0.5124, 0.25], ["F", "4e", 0, 0.8329, 0.25], ["F", "8f", 0.0922, 0.4019, 0.1024], ["F", "8f", 0.1182, 0.2753, 0.4457], ["F", "8f", 0.204, 0.3538, 0.9011]], "relaxed_in": "r²SCAN", "before_relaxation": {"source": "a guess, made by putting other elements into another crystal's structure, and relaxing or resizing it with learned potentials", "space_group": "C2/c", "cell": {"a": 14.37, "b": 7.058, "c": 8.222, "beta": 124.69}, "sites": [["Rb", "8f", 0.1727, 0.0071, 0.2367], ["Th", "4e", 0, 0.5183, 0.25], ["F", "4e", 0, 0.8482, 0.25], ["F", "8f", 0.0743, 0.37, 0.0742], ["F", "8f", 0.1163, 0.274, 0.4409], ["F", "8f", 0.1778, 0.3808, 0.8637]]}}, "notes_on_the_results": {"notes": ["The lowest orders that were compared lie within 1 meV per magnetic atom of each other, so in this method the crystal would order only below about 10 K, if at all, unless other pairs of spins couple more strongly.", "Through its 9 F, Th shares edges with 2 Th. That count leaves out Rb.", "The magnetic order is undecided, since the lowest states are too close to rank with confidence.", "The gap depends on the order: in r²SCAN and on the same k-points, another state, with opposed spins and no net moment, has a gap that is 0.11 eV wider.", "The band gap is direct, at a point near k = (0, 0.22, 0). Both edges of the gap belong to the minority spin. The conduction bands are as low at Γ, to within 0.01 eV. Here k is in the reciprocal axes of the conventional cell."]}, "run_times": {"relaxation_and_ground_state": ["The learned potential PET-MAD, first guess at the structure, which DFT may not use (20 atoms): 9 s on 4 vCPUs (AMD EPYC).", "Our DFT code, r²SCAN single point, 5 runs (20 atoms): from 12 s (24 k-points, light settings) to 40 s (30 k-points, spin-polarised) on 4 vCPUs (Intel Xeon), summing to 2.1 min.", "Our DFT code, r²SCAN single point, 9 runs (spin-polarised): from 4 s (20 atoms, 24 k-points, light settings) to 35 s (20 atoms, 135 k-points) on 16 vCPUs, summing to 2.4 min.", "Our DFT code, r²SCAN relaxation (20 atoms, 120 k-points, spin-polarised, 10 steps): 93 s on 16 vCPUs (Intel Xeon).", "Our DFT code, r²SCAN single point, 2 runs (20 atoms, 24 k-points, spin-polarised, light settings): 86 s to 2.0 min each on 4 vCPUs (Intel Xeon).", "Our DFT code, r²SCAN single point, 3 runs (spin-polarised, light settings): from 17 s (20 atoms, 24 k-points) to 43 s (40 atoms, 12 k-points) on 16 vCPUs, summing to 89 s.", "Our DFT code, r²SCAN single point with band energies, 4 runs (20 atoms, spin-polarised): from 11 s (24 k-points, bands at 16 k-points) to 47 s (135 k-points, bands at 26 k-points) on 16 vCPUs (Intel Xeon), summing to 2.0 min.", "Our DFT code, r²SCAN+SOC single point with band energies, 2 runs (20 atoms, 24 k-points): 12 s (bands at 16 k-points) and 13 s (with a search for the band edges over many further k-points) on 16 vCPUs (AMD EPYC).", "Together these used 2.5 vCPU-hours."]}}